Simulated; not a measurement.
{"reaction": "Ti(MeCp)(OiPr)3 → Ti(MeCp)(OH)(OiPr)2 + propene", "what": "Loss of an alkene from OiPr in triisopropoxo(methylcyclopentadienyl)titanium, in the gas", "ligands": {"MeCp": "methylcyclopentadienyl", "OiPr": "isopropoxo", "OH": "hydroxo"}, "about": "Each species is calculated as one uncharged molecule in vacuum, in its lowest form found, whatever its form in a real solid, liquid or vapour. Molecules are chosen to fill series, and some have never been made.", "series": ["Loss of an alkene from OiPr in M(MeCp)(OiPr)3, in the gas", "Loss of an alkene from OiPr in Ti(OiPr)3Z, in the gas"], "method": {"program": "The DFT code, in Gaussian basis sets, with all electrons and scalar relativity (X2C).", "structures": "Shapes, conformers and spins were searched with the learned potential OrbMol-v2. The lowest few of each spin were then relaxed in PBE0-D3(BJ), which also gave the harmonic vibrations. That used x2c-TZVPPall on C and H, and the energies' basis on other atoms.", "energies": "Single points on those structures, each with a search for lower electronic states, in x2c-TZVPPall (quadruple zeta from K on) with added diffuse functions, and with no counterpoise correction. Open shells are unrestricted, and so is a singlet where that lowers it. Each species has the spin that is lowest in ωB97M-V, which is the main method. ωB97M(2) is a double hybrid.", "thermal_terms": "An ideal gas at 1 bar, of rigid rotors with PBE0-D3(BJ)'s unscaled harmonic vibrations. The entropy of modes under about 100 cm⁻¹ is damped by Grimme's formula. Only one conformer counts, so entropies and free energies of floppy molecules are rough. All the methods share these terms, and the spin–orbit shift.", "charges_and_bond_orders": "Intrinsic charges and spin populations come from the DFT code's own form of intrinsic atomic orbitals, and bond orders are Wiberg–Mayer indices in similar orbitals.", "spin_orbit_coupling": "Only degenerate radicals' first-order lowering is counted, from their PBE0 orbitals, or for a free atom from the DFT code's built-in PBE atom."}, "check_against_measurements": "This kind of step is unchecked, as the check had no such case. On 16 measured enthalpies of reductive elimination (of H2, CH4, SiH4 or a halogen, mostly from groups 13 and 14), ωB97M-V is off by a mean of 11 kJ/mol (3.7%), and passes the marks that were set beforehand.", "check_of_the_search": "Of 139 random reactions that were searched again, with 2.5 times the effort and other random starts, 0 of 263 species and 2 of 32 saddles came out over 4 kJ/mol lower. The largest fall in a barrier was 41 kJ/mol (13%). The reaction enthalpies moved by a mean of 0.1 kJ/mol (0.04%). That leaves out 1 whose repeat hadn't ended.", "products_less_reactants": {"enthalpy_at_298_K_kJ_per_mol": {"ωB97M-V": 73.6, "PBE0-D3(BJ)": 82.5, "r²SCAN-D4": 77.4, "ωB97M(2)": 78.1}, "agreement": "The 4 values agree on its sign. They span 9 kJ/mol, or 12% of ωB97M-V's.", "its_parts_kJ_per_mol": {"ωB97M-V electronic energy": 84.8, "spin–orbit shift": 0.0, "PBE0-D3(BJ) zero-point energy": -13.1, "heating to 298 K": 1.9}, "PBE0-D3(BJ)_entropy_at_298_K_J_per_mol_K": 181, "ωB97M-V_Gibbs_energy_at_1_bar_kJ_per_mol": {"298 K": 20, "500 K": -20, "700 K": -60}, "D3(BJ)_dispersion's_part_of_PBE0's_value_kJ_per_mol": 19.3}, "barrier": {"path": "One step, in the reactant's spin, in which a hydrogen moves from the alkyl group's second carbon to the ligand's donor atom, whose bond to that group breaks. No other mechanism was searched, and one may be faster.", "search": "It's the lowest found in 48 tries with the learned potential OrbMol-v2, refined in PBE0-D3(BJ). It was followed downhill to both sides in PBE0-D3(BJ) too.", "check_against_measurements": "This kind of step is unchecked, as the check had no such case. A check on 9 measured activation energies (of β-hydride elimination from alkyls of B, Al and Ga, and of the decay of SiH4, Si2H6 and GeH4) missed its marks, as only 5 gave a saddle in PBE0. With ωB97M-V added for such saddles, 9 of the same cases give one, and ωB97M-V is off by a mean of 10 kJ/mol (6.3%), and most on Si2H6, whose saddle lies under its products. Its changes between like molecules are 83% off, and too few are clear for a verdict.", "from_the_separate_reactants_to_the_saddle_without_tunnelling": {"enthalpy_at_298_K_kJ_per_mol": {"ωB97M-V": 248.9, "PBE0-D3(BJ)": 243.6, "r²SCAN-D4": 227.7, "ωB97M(2)": 244.6}, "agreement": "The 4 values agree on its sign. They span 21 kJ/mol, or 9% of ωB97M-V's.", "its_parts_kJ_per_mol": {"ωB97M-V electronic energy": 269.0, "spin–orbit shift": 0.0, "PBE0-D3(BJ) zero-point energy": -20.4, "heating to 298 K": 0.2}, "PBE0-D3(BJ)_entropy_at_298_K_J_per_mol_K": -4, "ωB97M-V_Gibbs_energy_at_1_bar_kJ_per_mol": {"298 K": 250, "500 K": 251, "700 K": 251}, "D3(BJ)_dispersion's_part_of_PBE0's_value_kJ_per_mol": -2.5}, "saddle_in_PBE0-D3(BJ)": {"imaginary_wavenumber_cm⁻¹": 1523, "breaking": [{"bond": "C–H", "length_Å": 1.272, "order": 0.48}, {"bond": "O–C", "length_Å": 2.136, "order": 0.27}], "forming": [{"bond": "O–H", "length_Å": 1.401, "order": 0.27}], "moving_hydrogen's_intrinsic_charge_e": 0.33, "centre's_intrinsic_charge_e": 1.4, "atoms_Å": "Ti 0.000 0.000 0.000; C 1.701 -1.612 -0.378; C 0.592 -2.329 0.123; C -0.192 -3.365 -0.604; C 0.372 -1.876 1.440; C 1.359 -0.915 1.762; C 2.182 -0.755 0.637; H 2.097 -1.693 -1.380; H -1.192 -3.467 -0.183; H 0.302 -4.338 -0.542; H -0.301 -3.103 -1.656; H -0.434 -2.197 2.083; H 1.437 -0.372 2.691; H 3.006 -0.065 0.544; C -1.964 0.362 -3.497; C -1.918 1.167 -2.350; C -3.081 1.431 -1.487; O -1.064 -0.486 -1.301; H -1.476 -0.441 -2.640; H -2.929 -0.004 -3.831; H -1.204 0.507 -4.256; H -1.013 1.733 -2.146; H -2.789 1.509 -0.440; H -3.855 0.674 -1.610; H -3.496 2.398 -1.800; C 2.860 2.551 -1.304; C 1.704 2.476 -0.323; C 0.977 3.803 -0.199; O 0.804 1.491 -0.736; H 2.488 2.817 -2.296; H 3.594 3.299 -0.995; H 3.360 1.584 -1.380; H 2.109 2.219 0.669; H 0.140 3.709 0.494; H 0.587 4.108 -1.173; H 1.646 4.587 0.164; C -2.909 0.855 2.813; C -1.405 0.860 2.606; C -0.764 2.123 3.155; O -1.123 0.732 1.249; H -3.360 1.713 2.309; H -3.345 -0.055 2.396; H -3.160 0.908 3.875; H -0.983 -0.002 3.146; H 0.314 2.107 2.988; H -0.948 2.226 4.227; H -1.173 3.000 2.648"}}, "rates": {"method": "Transition-state theory for this one path, with no tunnelling or recrossing. It's capped where the step or its reverse would outrun the collisions of hard spheres 5 Å across. It's the forward rate alone, in the high-pressure limit, so a small molecule at a reactor's pressure can be far slower, and a surface far faster. The rates aren't checked against measurements, and an error of 10 kJ/mol changes one 8-fold at 300 °C. The methods share their entropies, whose error can be tenfold too, and isn't in the spread.", "200 °C": {"log10_of_the_rate_per_s": {"ωB97M-V": -14.7, "PBE0-D3(BJ)": -14.1, "r²SCAN-D4": -12.3, "ωB97M(2)": -14.2}, "spread_across_methods_in_powers_of_ten": 2.3, "in_ωB97M-V": {"set_by": "the saddle", "ΔH_kJ_per_mol": 250, "log10_of_the_prefactor_of_exp(−ΔH/RT)_per_s": 12.9}}, "300 °C": {"log10_of_the_rate_per_s": {"ωB97M-V": -9.8, "PBE0-D3(BJ)": -9.3, "r²SCAN-D4": -7.8, "ωB97M(2)": -9.4}, "spread_across_methods_in_powers_of_ten": 1.9, "in_ωB97M-V": {"set_by": "the saddle", "ΔH_kJ_per_mol": 250, "log10_of_the_prefactor_of_exp(−ΔH/RT)_per_s": 13.0}}, "400 °C": {"log10_of_the_rate_per_s": {"ωB97M-V": -6.3, "PBE0-D3(BJ)": -5.9, "r²SCAN-D4": -4.7, "ωB97M(2)": -6.0}, "spread_across_methods_in_powers_of_ten": 1.6, "in_ωB97M-V": {"set_by": "the saddle", "ΔH_kJ_per_mol": 250, "log10_of_the_prefactor_of_exp(−ΔH/RT)_per_s": 13.1}}}, "species": [{"species": "Ti(MeCp)(OiPr)3", "name": "triisopropoxo(methylcyclopentadienyl)titanium", "formula": "C15H28O3Ti", "spin": "singlet", "starts_relaxed": {"by the learned potential": 56, "by DFT, until clearly higher": 2}, "in_PBE0-D3(BJ)": {"bonds_to_the_centre": [{"ligand": "MeCp", "count": 1, "binds": "by 5 of its 5 possible donor atoms", "distances_Å": {"Ti–C": [2.37, 2.37, 2.377, 2.38, 2.415]}, "sum_of_those_bonds'_orders": 1.1, "ligand's_intrinsic_charge_e": -0.33}, {"ligand": "OiPr", "count": 2, "distances_Å": {"Ti–O": 1.802}, "bond_order": 0.98, "relaxed_force_constant_N_per_m": 323, "ligand's_intrinsic_charge_e": -0.35}, {"ligand": "OiPr", "count": 1, "distances_Å": {"Ti–O": 1.832}, "bond_order": 0.9, "relaxed_force_constant_N_per_m": 302, "ligand's_intrinsic_charge_e": -0.4}], "angles_degrees": {"MeCp–Ti–O": [111, 116], "O–Ti–O": [104, 105]}, "centre's_charge_e": {"intrinsic": 1.42, "Bader": 2.18}, "dipole_moment_D": 0.94, "highest_filled_level_eV": -6.68, "orbital_gap_eV": 6.08, "zero_point_energy_kJ_per_mol": 1068.1, "entropy_at_298_K_J_per_mol_K": 693, "strongest_harmonic_infrared_bands_[cm⁻¹,km/mol]": [[1012, 183], [1043, 266], [1175, 283], [1193, 320], [3129, 209]], "atoms_Å": "Ti 0.000 0.000 0.000; C 2.351 0.365 -0.070; C 1.777 1.425 -0.802; C 1.960 1.702 -2.251; C 0.979 2.164 0.099; C 1.092 1.585 1.382; C 1.939 0.470 1.278; H 2.980 -0.410 -0.483; H 1.046 2.100 -2.690; H 2.217 0.792 -2.793; H 2.762 2.429 -2.402; H 0.371 3.018 -0.161; H 0.576 1.909 2.273; H 2.195 -0.210 2.076; C -3.309 1.056 2.260; C -2.355 1.562 1.195; C -3.085 2.181 0.017; O -1.556 0.505 0.756; H -3.923 1.871 2.651; H -2.755 0.609 3.086; H -3.969 0.295 1.838; H -1.706 2.330 1.643; H -3.738 1.440 -0.449; H -3.695 3.028 0.338; H -2.374 2.529 -0.733; C -2.121 0.207 -3.395; C -1.472 -0.703 -2.370; C -0.993 -2.005 -2.982; O -0.379 -0.024 -1.792; H -2.985 -0.278 -3.856; H -2.453 1.134 -2.927; H -1.402 0.455 -4.180; H -2.214 -0.935 -1.591; H -0.255 -1.802 -3.761; H -1.825 -2.555 -3.427; H -0.531 -2.632 -2.220; C 0.894 -3.961 0.101; C 0.912 -2.764 1.031; C 0.365 -3.099 2.407; O 0.162 -1.727 0.474; H 1.299 -3.693 -0.876; H -0.130 -4.315 -0.036; H 1.492 -4.779 0.510; H 1.954 -2.427 1.140; H -0.671 -3.433 2.324; H 0.952 -3.890 2.878; H 0.387 -2.219 3.051"}}, {"species": "Ti(MeCp)(OH)(OiPr)2", "name": "hydroxodiisopropoxo(methylcyclopentadienyl)titanium", "formula": "C12H22O3Ti", "spin": "singlet", "starts_relaxed": {"by the learned potential": 64, "by DFT, until clearly higher": 2}, "in_PBE0-D3(BJ)": {"bonds_to_the_centre": [{"ligand": "MeCp", "count": 1, "binds": "by 5 of its 5 possible donor atoms", "distances_Å": {"Ti–C": [2.356, 2.356, 2.381, 2.391, 2.433]}, "sum_of_those_bonds'_orders": 1.1, "ligand's_intrinsic_charge_e": -0.32}, {"ligand": "OH", "count": 1, "distances_Å": {"Ti–O": 1.854}, "bond_order": 0.88, "relaxed_force_constant_N_per_m": 301, "ligand's_intrinsic_charge_e": -0.44}, {"ligand": "OiPr", "count": 2, "distances_Å": {"Ti–O": 1.795}, "bond_order": 1.01, "relaxed_force_constant_N_per_m": 336, "ligand's_intrinsic_charge_e": -0.34}], "angles_degrees": {"MeCp–Ti–O": [109, 116, 117], "O–Ti–O": [103, 104, 106]}, "centre's_charge_e": {"intrinsic": 1.44, "Bader": 2.19}, "dipole_moment_D": 0.76, "highest_filled_level_eV": -6.82, "orbital_gap_eV": 6.19, "zero_point_energy_kJ_per_mol": 845.7, "entropy_at_298_K_J_per_mol_K": 610, "strongest_harmonic_infrared_bands_[cm⁻¹,km/mol]": [[618, 165], [660, 147], [1041, 316], [1172, 350], [1193, 263]], "atoms_Å": "Ti 0.000 0.000 0.000; C -0.573 0.563 -2.241; C 0.270 -0.567 -2.351; C 1.605 -0.612 -3.004; C -0.385 -1.633 -1.703; C -1.634 -1.177 -1.224; C -1.752 0.182 -1.565; H -0.342 1.554 -2.603; H 1.531 -0.322 -4.054; H 2.298 0.064 -2.501; H 2.026 -1.617 -2.958; H 0.016 -2.629 -1.582; H -2.350 -1.756 -0.662; H -2.575 0.831 -1.308; O 1.814 0.316 -0.215; H 2.278 0.563 0.587; C -0.900 -2.721 2.981; C -0.200 -2.576 1.643; C 1.191 -3.183 1.654; O -0.123 -1.221 1.310; H -1.009 -3.774 3.249; H -1.891 -2.266 2.943; H -0.323 -2.220 3.761; H -0.800 -3.090 0.877; H 1.806 -2.695 2.414; H 1.148 -4.251 1.877; H 1.676 -3.046 0.686; C 0.155 3.722 0.393; C -1.049 2.814 0.558; C -1.940 3.241 1.709; O -0.625 1.498 0.769; H 0.786 3.376 -0.426; H 0.752 3.720 1.308; H -0.158 4.748 0.187; H -1.639 2.846 -0.371; H -1.377 3.218 2.644; H -2.315 4.254 1.553; H -2.790 2.565 1.805"}}, {"species": "propene", "name": "propene", "formula": "C3H6", "smiles": "C=CC", "spin": "singlet"}], "run_times": ["search over shapes, conformers and spins, with the learned potential OrbMol-v2, 3 runs (9 to 47 atoms): 18 to 969 s each on 4 vCPUs (AMD EPYC).", "PBE0-D3(BJ) relaxations and vibrations, in the DFT code (47 atoms): 721 s on 32 vCPUs (AMD EPYC).", "single points in four functionals, with PBE0's charges and bond orders, in the DFT code, 2 runs (47 atoms): 267 to 361 s each on 32 vCPUs (AMD EPYC).", "PBE0-D3(BJ) relaxations and vibrations, in the DFT code (38 atoms): 991 s on 16 vCPUs (AMD EPYC).", "single points in four functionals, with PBE0's charges and bond orders, in the DFT code (38 atoms): 377 s on 16 vCPUs (AMD EPYC).", "PBE0-D3(BJ) relaxations and vibrations, in the DFT code (9 atoms): 12 s on 4 vCPUs (AMD EPYC).", "single points in four functionals, with PBE0's charges and bond orders, in the DFT code (9 atoms): 27 s on 4 vCPUs (AMD EPYC).", "search for the saddle point, with the learned potential OrbMol-v2 (47 atoms): 4,320 s on 4 vCPUs (AMD EPYC).", "PBE0-D3(BJ) saddle search and vibrations, in the DFT code (47 atoms): 1,552 s on 32 vCPUs (AMD EPYC)."]}